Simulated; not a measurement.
{"formula": "K3USn2S6", "space_group": "C2/m", "property": "magnetic ordering temperature, exchange couplings and magnons", "method": {"name": "r²SCAN+rVV10 fit to collinear orders' energies, with a classical Monte Carlo", "program": "The DFT code and UppASD 6.0.2", "known_error": "Our tests had too few crystals with such spins to give its error."}, "notes": ["These values belong to the calculated collinear order, which may well not be the real one, and another order would have others.", "The couplings are from the energies of collinear orders, with the relaxed crystal held. 10 runs were made, in cells of up to 24 atoms. The k-meshes have 16 to 20 points.", "The Curie–Weiss temperature is much rougher than an ordering temperature, and can have the wrong sign where couplings compete.", "With the same couplings, quantum spins S would have mean-field and Curie–Weiss temperatures (S + 1)/S times as large as these classical ones.", "The remaining notes are on the crystal's structure and ground state.", "A partly filled 5f shell has several states in r²SCAN, and a calculation can end in one that is up to 0.1 eV per atom above the lowest, with another gap and another ranking of the magnetic orders.", "The ground state's moments on uranium are the spins alone, without the orbital moments that spin–orbit coupling brings. The real moments on uranium, and their order, may be quite different, or they may vanish.", "r²SCAN puts the filled 5f levels of uranium too high and the empty ones too low, so the real gap may be much wider than r²SCAN's.", "With spin–orbit coupling a gap in r²SCAN+rVV10 is usually too narrow, so it needn't be nearer the real one than the gap without.", "r²SCAN+rVV10 can choose the wrong magnetic order, or give one to a crystal that really has none."], "caution": "Some of these results are doubtful; see the notes after them.", "values": {"neel_temperature_K": null}, "structure": {"cell": {"a": 7.218, "b": 12.483, "c": 7.463, "beta": 108.75}, "sites": [["K", "2a", 0, 0, 0], ["K", "4g", 0, 0.3246, 0], ["U", "2d", 0, 0.5, 0.5], ["Sn", "4h", 0, 0.1652, 0.5], ["S", "4i", 0.2615, 0, 0.7055], ["S", "8j", 0.2218, 0.346, 0.7035]], "relaxed_in": "r²SCAN+rVV10", "starting_structure": "a calculated one from the Alexandria database"}, "ground_state": {"method": "r²SCAN+rVV10", "program": "dft", "energy_above_hull_meV_per_atom": 4, "magnetic_order": "antiferromagnetic"}, "notes_on_the_results": {"notes": ["Because of the f moments of U, none of the figures below is given as a value.", "They are fitted to E = −Σ J e·e over pairs of unit vectors, so a positive J favours parallel spins. There are 4 couplings, out to 8.6 Å, which take in those of longer bonds. The fit misses the energies by 0.02 meV per spin, where those energies span 2.5 meV per spin. The spins are U 1.0 μB, by the orders' net moments. Spin–orbit coupling is left out, and the functional describes the f moments of U badly, so what follows may be far from the truth.", "The chief couplings in meV, each with the first atom's number of such neighbours and how their spins lie: U–U −0.61 (2 at 7.21 Å, opposed), −0.56 (4 at 7.21 Å, half opposed), +0.03 (2 at 7.46 Å, parallel), −0.07 (2 at 8.55 Å, opposed).", "All of one atom's couplings add up to: U +1.43 meV. In such a sum each counts as positive where it favours this order. In the model, parallel spins lie 2.5 meV per spin above this order, with the structure held.", "Cooled in UppASD, the model ends in a spiral or canted state, 0.24 meV per spin below this order. That gain is 25.4% of the cooled state's energy. In that state the U–U pairs at 7.21 Å that are parallel in this order have a mean cosine of −0.50, and the U–U pairs at 7.21 Å that are opposed in this order have a mean cosine of −0.50.", "In a classical Monte Carlo (UppASD) the cooled state orders at 3.4 K, against 7.4 K in mean field. That state isn't the collinear order that was calculated. The Curie–Weiss temperature is −14 K for these classical spins."]}, "run_times": {"this_property": ["r²SCAN+rVV10 single point, 10 runs (24 atoms, spin-polarised): from 9 s (20 k-points) to 29 s (16 k-points) on 16 vCPUs, summing to 3.2 min.", "UppASD, classical Heisenberg Monte Carlo temperature scan with the model's ground state (2 spins and 10 couplings per cell, supercells of some thousands of spins): 31 s on 16 vCPUs (AMD EPYC).", "Together these used 60 vCPU-minutes."]}}